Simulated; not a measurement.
{"formula": "Sr2GeO4", "space_group": "Fddd", "property": "point defect", "of": {"defect": "interstitial Sr"}, "method": {"name": "r²SCAN supercell at one k-point, searched from several starting structures in PBEsol, corrected for its size, and set against HSE06's band edges", "program": "VASP 6.6.1, with our DFT code for the band edges and the permittivity, and pydefect 0.10.1 for the correction"}, "notes": ["Charges from +2 to 0 were calculated, in a supercell of 56 atoms whose images lie 10.5 Å apart. There, at one mean-value k-point, away from Γ, VASP relaxed six defect structures with PBEsol, and then, with r²SCAN, the best at each charge that the defect held. A relaxation stops, often at its first step in the second functional, once it is predicted to gain under 4 meV more in the first or 8 meV in the second, and that gain is counted. One that runs out of steps may have up to 50 meV left. The size correction (after Kumagai and Oba) uses a static permittivity of 7.5 to 9.4 by axis.", "Only its likeliest places were calculated, so a lower one may have been missed. Only the nearest neighbours are listed, so longer bonds may be left out. HSE06 often makes so wide a gap too narrow, by a few tenths of an eV or, in the widest, by over 2 eV, so levels may lie further from one edge or both than is given, and one just inside the true gap may be missed. The edges' error also passes into the formation energies of charged states, and of those with a shallow or localised carrier.", "The remaining notes are on the crystal's structure and ground state.", "The gap in r²SCAN is typically 20 to 30% too narrow, by our tests."], "caution": "Some of these results are doubtful; see the notes after them.", "structure": {"origin_choice": 2, "cell": {"a": 6.574, "b": 10.463, "c": 13.05}, "sites": [["Sr", "16f", 0.125, 0.439, 0.125], ["Ge", "8a", 0.125, 0.125, 0.125], ["O", "32h", 0.0327, 0.2689, 0.4441]], "relaxed_in": "r²SCAN", "starting_structure": "a calculated one from the Alexandria database"}, "values": {"host_band_gap_eV": 5.23, "stable_charges": [2, 1], "further_charges_may_be_stable": true, "transition_levels": [{"charges": "+2/+1", "above_valence_band_eV": null, "below_conduction_band_eV": null}], "formation_energy_with_fermi_level_at_valence_band_top_eV": {"+2": -2.09, "+1": null}, "formation_energy_with_fermi_level_in_mid_gap_eV": 3.14, "growth_for_these_energies": {"favours_the_defect": "most", "chemical_potentials_from_elements_at_0_K_eV": {"Sr": -2.57}, "in_equilibrium_with": ["elemental Ge", "solid Sr₃GeO₅ from the Materials Project"]}, "opposite_growth": {"chemical_potentials_from_elements_at_0_K_eV": {"Sr": -5.36}, "in_equilibrium_with": ["O₂ gas at 1000 K and 1 bar", "solid SrGeO₃ from the Materials Project"], "adds_to_formation_energy_eV": 2.79}, "unpaired_electrons": {"+2": 0, "+1": 1}}, "ground_state": {"method": "r²SCAN", "program": "our DFT code", "energy_above_hull_meV_per_atom": 22, "magnetic_order": "none"}, "notes_on_the_results": {"notes": ["Aligned by the mean electrostatic potential, HSE06's valence-band top lies 0.80 eV below r²SCAN's, and its conduction-band bottom 0.27 eV above r²SCAN's, whose gap is 4.17 eV with the supercell's settings. Unless it is said below, a deep level stays put while those edges move, so its depth changes by that edge's shift.", "It isn't known whether the defect can turn negative.", "At a charge of +2, it has 5 O at 2.23 to 2.59 Å, and one Sr atom has moved 1.0 Å away from it. At a charge of +1 the defect has the localised electron. 33% of its orbital is on one Ge, with 50% in all on three O nearby. The Ge's 4 bonds to O, of 1.77 to 1.82 Å, lengthen by between 0.05 and 0.27 Å. The Ge moves 0.29 Å relative to those neighbours.", "From its element at 0 K, whatever else that would form, it costs 2.57 eV less.", "The following capture's numbers are only for information, and aren't settled, since the energy of one of its two charges isn't. At a charge of +1 the defect can capture a hole from the valence-band top, which frees 3.78 eV. The atoms then move, by 4.9 amu^½ Å in mass-weighted distance, and give 2.16 eV to phonons, so the emission peaks at 1.62 eV. Of that relaxation, 0.31 eV is the correction for the cell's size, mostly for the ions' polarisation beyond it. The motion and its forces are only those within the cell. By the forces that set off that motion, the phonons' mean energy is 47 meV, and so the Huang–Rhys factor is 46. That makes the band 0.75 eV wide at half its height in the cold, and 0.88 eV at 300 K. The two states' parabolas cross 0.30 eV up, which is the classical barrier to capture without light. Any error in HSE06's gap passes into these energies.", "At a charge of +1 the electron is loosely trapped. In our tests such ones came out up to 1.1 eV deeper than in HSE06, so that charge's energy and levels aren't settled. Whether a charge more negative than +1 is stable isn't known, since that turns on an energy that this method can't give.", "These numbers aren't settled, and are only for information. With the Fermi level at the valence-band top, the formation energy came out at 1.69 eV at a charge of +1 and 6.84 eV or less at 0. A bound isn't a run's energy, but that of the next charge with a weakly bound carrier added. A localised carrier's energy is from an orbital of the distorted cell without it, and moves with its band edge from r²SCAN to HSE06. Counted from the valence-band top, the runs put the level (+2/+1) at 3.78 eV.", "O₂ is taken as no richer than at 1000 K and 1 bar, and all else is at 0 K. With the Fermi level less than 1.04 eV above the valence-band top its energy is below zero, so it would form until it had pushed the Fermi level back.", "The remaining notes are on the crystal's structure and ground state.", "The crystal lies 22 meV per atom above another structure of this formula, one from the Materials Project in space group Pna2_1."], "on_the_method": {"known_error": "This sort of defect wasn't checked systematically, but donors' levels deeper than 0.1 eV were 0.4 eV from measured ones on average, and anion vacancies' 0.6 eV; formation energies were 0.5 eV off for Schottky and Frenkel pairs, nearly all in halides, and a like calculation of neutral oxygen vacancies was 0.8 eV off."}}, "run_times": {"this_property": ["Our DFT code, r²SCAN single point (14 atoms, 45 k-points): 10 s on 4 vCPUs (AMD EPYC).", "Our DFT code, HSE06 single point with band energies (14 atoms, 3×3×3 k-mesh, bands at 2 k-points): 27 s on 16 vCPUs (AMD EPYC).", "Our DFT code, r²SCAN single point with band energies (14 atoms, 5×5×5 k-mesh, bands at 4 k-points): 11 s on 4 vCPUs (AMD EPYC).", "Our DFT code, r²SCAN DFPT Γ-point phonons, permittivity and Born charges with their ground state (14 atoms, 45 k-points, further k-points of its own for the field's response): 28 s on 16 vCPUs (AMD EPYC).", "pydefect, finite-size charge corrections, 8 runs: 2 to 3 s each on 4 vCPUs (AMD EPYC), summing to 20 s.", "Its runs, timed or not, include those on the perfect crystal, and any on an element, but not those behind its hull of competing phases."]}}